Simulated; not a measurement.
{"material": "amorphous Ge₂₆Se₄₃Te₃₁", "family": "infrared chalcogenide glasses", "design": {"base": "Se", "second": "Ge", "second_percent": 26, "third": "Te", "third_percent": 31, "fourth": null, "fourth_percent": 0}, "nominal_atomic_percent": {"Ge": 26.0, "Se": 43.0, "Te": 31.0}, "method": "One cell of this glass, which learned potentials quenched from the melt and DFT then relaxed. One cell's values scatter about the glass's. The melts were cooled under a load, which was chosen to bring six trial glasses near their measured densities. So fast a quench leaves more disorder than a real glass has, and the composition may really crystallise or unmix. VASP then calculated the cells in r²SCAN+rVV10 at one k-point, without spin. A cell counts as relaxed if no force is over 0.15 eV/Å. A learned potential proposes how the ions follow a strain or a field, and directions in which it slides are pinned. That can leave one cell's modulus a fifth too high. The moduli are Voigt's averages, an upper bound. Neighbours are counted within 0.4 Å of the sum of their covalent radii but not across four-membered rings, and their means are over the atoms. The mean bond length averages each kind of bond's median. The formation energy is from the elements' crystals and molecules, whose runs had their own cutoff and k-meshes, with no correction. The electrons' responses are plain r²SCAN's. The spectrum is of independent electrons on a finer mesh, with the empty bands raised by HSE06's shift. Tauc's line is fitted where α is 100,000 to 400,000 per cm. The index is at 1550 nm, from that spectrum alone. The index leaves out the defects' absorption, below the Tauc gap or under 0.25 eV in r²SCAN. A nearly gapless cell's index can be a fifth from the others'.", "check_against_measurements": {"summary": "Against measurements on chalcogenide films and glasses, this method's mean error, and its root-mean-square error in a change, were: density 3% low and 4% (32 cases, and 1 with no value); Young's modulus 14% low and 20% (32 cases); index 7% high and 11% (18 cases); dielectric constant κ 4% high and 24% (8 cases, and 2 with no value); Tauc gap 22% low and 29% (27 cases). Over amorphous materials of all sorts, they were 1% high and 2% for 50 bond lengths, and 1% high and 13% for 53 coordination numbers. Between like materials the Tauc gap did no better than predicting no change. There were too few cases to judge dielectric constant κ. No formation energy or thermal conductivity was compared.", "properties": {"density": {"bar": "met", "least_change_taken_as_resolved": "10%"}, "Young's modulus": {"bar": "missed, with an error in a change of 20%, against a bar of 13% and 44% for predicting no change", "least_change_taken_as_resolved": "22%"}, "refractive index": {"bar": "missed, with an error in a change of 11%, against a bar of 3.5% and 22% for predicting no change", "least_change_taken_as_resolved": "13%"}, "mean bond length": {"bar": "missed, with an error in a change of 2.7% among films, against a bar of 2% and 22% for predicting no change", "least_change_taken_as_resolved": "4%"}, "mean coordination number": {"bar": "missed, with an error in a change of 13% (15% among films), against a bar of 10% and 69% for predicting no change", "least_change_taken_as_resolved": "17%"}}, "failed": {"Tauc gap, between like materials": "an error in a change of 29%, against a bar of 9% and 24% for predicting no change"}}, "atoms_in_the_cell": {"Ge": 26, "Se": 43, "Te": 31}, "density_g_per_cm3": 4.609, "youngs_modulus_gpa": 16.536, "mean_coordination": 2.5, "mean_bond_length_angstrom": 2.492, "formation_energy_ev_per_atom": -0.087, "bulk_modulus_gpa": 13.198, "shear_modulus_gpa": 6.404, "failures": [], "structure_from_the_learned_potential": {"cubic_cell_side_angstrom": 14.857, "positions_angstrom": {"Ge": [[0.092, 7.155, 11.807], [6.553, 2.935, 5.642], [12.136, 10.245, 0.669], [13.801, 0.297, 9.436], [1.799, 1.452, 0.732], [6.277, 14.115, 13.364], [3.037, 5.558, 12.989], [1.661, 11.218, 4.701], [6.764, 8.381, 8.169], [2.955, 13.844, 12.071], [5.81, 13.662, 1.589], [13.157, 2.263, 0.162], [4.629, 2.025, 2.834], [8.926, 0.582, 7.276], [11.143, 13.46, 1.961], [0.22, 4.777, 6.151], [9.852, 14.052, 4.704], [1.531, 13.113, 7.962], [5.171, 7.365, 0.281], [10.174, 4.494, 14.572], [11.973, 1.229, 11.687], [3.765, 3.849, 5.794], [4.933, 6.193, 10.02], [7.106, 14.08, 10.373], [7.503, 11.316, 8.398], [14.063, 7.548, 8.754]], "Se": [[4.07, 2.194, 0.54], [4.362, 3.672, 12.433], [4.575, 14.539, 3.403], [11.121, 0.287, 6.402], [8.428, 2.886, 7.042], [0.303, 3.338, 0.932], [2.307, 5.008, 7.238], [2.542, 13.178, 5.815], [0.762, 1.828, 9.5], [13.465, 5.469, 7.727], [8.203, 6.497, 8.056], [7.533, 12.52, 12.122], [4.538, 7.604, 8.147], [7.738, 13.991, 5.8], [10.423, 11.901, 0.289], [1.494, 0.12, 2.776], [11.144, 2.953, 1.247], [4.417, 13.17, 14.489], [0.796, 4.987, 12.44], [14.053, 13.614, 7.663], [4.666, 1.74, 6.488], [9.694, 0.357, 2.665], [6.898, 10.04, 6.468], [13.092, 3.011, 12.754], [7.371, 0.19, 0.376], [2.954, 3.553, 3.612], [13.226, 14.072, 11.465], [7.167, 9.694, 10.099], [14.326, 11.907, 4.081], [0.351, 5.855, 4.096], [9.15, 0.15, 9.604], [9.835, 11.897, 8.34], [3.088, 6.168, 0.4], [12.081, 1.95, 9.38], [5.923, 7.501, 2.562], [11.006, 12.127, 4.001], [6.888, 2.623, 3.302], [5.854, 0.822, 11.608], [5.922, 13.119, 8.581], [5.735, 5.129, 5.951], [3.935, 7.42, 11.818], [1.33, 7.666, 9.815], [6.884, 6.369, 13.84]], "Te": [[0.446, 8.571, 14.007], [13.599, 10.635, 13.426], [12.016, 6.32, 14.152], [9.532, 5.057, 3.894], [13.248, 14.435, 0.543], [13.445, 9.777, 2.924], [1.568, 9.083, 6.171], [1.375, 11.734, 11.616], [13.827, 9.662, 7.201], [2.686, 0.175, 9.438], [11.839, 3.438, 5.183], [9.823, 0.756, 13.035], [10.734, 8.059, 1.026], [12.604, 5.65, 3.633], [13.989, 0.802, 3.365], [3.625, 8.079, 3.528], [7.499, 6.03, 10.51], [11.203, 8.562, 5.713], [7.001, 11.629, 2.672], [14.4, 2.225, 5.917], [7.369, 10.487, 0.229], [2.284, 10.967, 9.172], [1.063, 0.458, 13.303], [8.699, 7.496, 4.932], [3.772, 3.865, 9.962], [10.606, 9.454, 8.264], [4.792, 9.81, 14.37], [12.532, 7.289, 10.847], [8.147, 5.425, 1.123], [8.984, 3.296, 12.535], [3.021, 10.629, 2.555]]}}, "structure_relaxed_by_dft": {"cubic_cell_side_angstrom": 14.932, "positions_angstrom": {"Ge": [[14.93, 7.351, 11.8], [6.602, 3.071, 5.617], [12.238, 10.472, 0.595], [13.956, 0.157, 9.501], [1.86, 1.39, 0.74], [6.325, 14.18, 13.43], [2.775, 5.578, 13.204], [1.653, 11.096, 4.605], [6.751, 8.453, 8.439], [2.999, 13.716, 12.085], [5.852, 13.708, 1.588], [13.283, 2.217, 0.103], [4.69, 2.084, 2.82], [8.95, 0.722, 7.318], [11.248, 13.716, 1.946], [0.251, 4.666, 6.158], [9.943, 14.376, 4.698], [1.675, 13.125, 7.856], [5.177, 6.986, 0.438], [10.491, 4.667, 14.4], [12.063, 1.087, 11.725], [3.787, 3.954, 5.762], [4.81, 6.326, 10.326], [7.161, 14.25, 10.404], [7.516, 11.417, 8.406], [14.038, 7.54, 8.716]], "Se": [[4.121, 2.184, 0.508], [4.036, 3.659, 12.554], [4.685, 14.67, 3.409], [11.158, 0.523, 6.443], [8.36, 3.017, 7.177], [0.382, 3.295, 0.805], [2.359, 5.185, 7.158], [2.63, 13.051, 5.672], [0.86, 1.675, 9.674], [13.557, 5.41, 7.728], [8.11, 6.515, 8.601], [7.666, 12.69, 12.137], [4.505, 7.712, 8.428], [7.802, 14.268, 5.766], [10.464, 12.102, 0.338], [1.494, 0.195, 2.829], [11.298, 3.112, 1.098], [4.526, 13.103, 14.54], [0.525, 5.172, 12.606], [14.259, 13.611, 7.678], [4.711, 1.827, 6.404], [9.83, 0.577, 2.637], [6.841, 9.995, 6.606], [13.315, 2.813, 12.732], [7.444, 0.127, 0.382], [2.989, 3.619, 3.569], [13.252, 13.965, 11.47], [7.186, 9.929, 10.244], [14.434, 11.927, 4.008], [0.31, 5.595, 3.987], [9.187, 0.293, 9.644], [9.822, 12.007, 8.161], [2.92, 6.146, 0.557], [12.255, 1.845, 9.44], [5.888, 7.368, 2.691], [11.116, 12.454, 4.018], [6.926, 2.854, 3.245], [5.841, 0.834, 11.693], [5.991, 13.291, 8.585], [5.751, 5.255, 5.978], [3.623, 7.49, 12.062], [1.227, 7.689, 9.786], [6.467, 5.228, 14.305]], "Te": [[0.43, 8.743, 14.011], [13.869, 10.987, 13.575], [12.431, 6.501, 14.267], [9.562, 4.982, 3.9], [13.377, 14.518, 0.523], [13.246, 9.902, 2.955], [1.484, 8.945, 6.057], [1.193, 11.877, 11.355], [13.859, 9.644, 7.128], [2.832, 0.114, 9.349], [11.699, 3.651, 5.119], [9.859, 0.889, 13.053], [10.666, 8.368, 0.454], [12.67, 5.877, 3.729], [14.181, 1.157, 3.637], [3.538, 7.892, 3.55], [7.318, 6.352, 11.074], [11.22, 8.306, 5.947], [6.921, 11.678, 2.792], [14.92, 2.046, 6.138], [7.569, 10.399, 0.454], [2.407, 11.0, 9.074], [1.149, 0.227, 13.433], [8.657, 7.141, 5.375], [3.619, 4.039, 10.06], [10.657, 9.582, 8.349], [5.303, 9.34, 14.231], [12.512, 7.351, 10.872], [8.508, 5.772, 0.869], [9.218, 3.45, 12.413], [2.926, 10.372, 2.45]]}}, "run_times": ["melt and quench on a learned NEP in LAMMPS, and an anneal on PET-MAD-S 1.6, 6 runs (100 atoms): 950 to 1,455 s each on 4 vCPUs (AMD EPYC, Intel Xeon).", "r²SCAN+rVV10 relaxation in VASP, 6 runs (100 atoms): 677 to 1,605 s each on 16 vCPUs (AMD EPYC, Intel Xeon).", "r²SCAN response to a field in VASP, 4 runs (100 atoms): 2,450 to 3,162 s each on 16 vCPUs (AMD EPYC).", "r²SCAN+rVV10 force constants in VASP, 4 runs (100 atoms): 536 to 1,141 s each on 16 vCPUs (AMD EPYC, Intel Xeon).", "r²SCAN+rVV10 elastic constants in VASP, 6 runs (100 atoms): 788 to 1,621 s each on 16 vCPUs (AMD EPYC, Intel Xeon).", "HSE06 levels in VASP, 4 runs (100 atoms): 197 to 232 s each on 16 vCPUs (AMD EPYC, Intel Xeon).", "r²SCAN optical spectrum in VASP, 4 runs (100 atoms): 577 to 1,523 s each on 16 vCPUs (AMD EPYC)."]}